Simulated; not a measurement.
{"formula": "Ta3Nb4Mo4", "space_group": "C2/m", "property": "orbital make-up of the electronic states", "method": {"name": "r²SCAN, with Löwdin's projections of the states", "program": "our DFT code", "known_error": "In our tests on 61 crystals, our DFT code and VASP agreed within 0.05 eV on a centre and 1 point on a share nine times in ten, but another choice of orbitals often changes a share by 10 to 60% of itself, and typically moves a centre by 0.1 eV, or by 0.3 for an early metal's d and 0.7 for a metal's p."}, "notes": ["Our DFT code projects the states on free atoms' orbitals, made orthogonal by Löwdin's method, and our own script averages over energy, so counts and shares are approximate.", "A shell's centre is the mean energy of the middle 80% of its filled states, over all its element's atoms, and its marks are the means around their 10% and 90% points. Its count includes its share of the bonds, so a formally empty shell has one too.", "Energies are from the Fermi level, and states are counted down to −17 eV. A shell may have gaps between its marks, so its centre is a mean and needn't be a level. Weight in a distant band can pull a mark far out, and the centre too.", "Densities of states are of both spins, and are converged to about 5%, except beside narrow peaks and in dips. Those at the Fermi level are averaged over about 0.1 eV, so beside a steep edge they take in its tail.", "The rest of the states lies in shells that aren't named, such as most elements' outer s, or in no orbital, as between the atoms. Most metals' empty p shells aren't projected on, so their neighbours' counts and shares take in part of that weight.", "These states are calculated without spin–orbit coupling, which would split Ta 5d."], "values": {"filled_shells": {"Ta 5d": {"electrons_per_atom": 3.9, "centre_eV": -1.91, "lower_mark_eV": -3.7, "upper_mark_eV": -0.4}, "Nb 4d": {"electrons_per_atom": 4.2, "centre_eV": -1.93, "lower_mark_eV": -3.8, "upper_mark_eV": -0.4}, "Mo 4d": {"electrons_per_atom": 5.2, "centre_eV": -2.08, "lower_mark_eV": -3.8, "upper_mark_eV": -0.6}}, "states_at_the_fermi_level_per_eV_per_atom": 0.86, "mean_states_per_eV_per_atom_in_ranges_from_the_fermi_level": {"−1.5 to 0 eV": 1.24, "−0.3 to 0 eV": 1.03, "0 to 0.3 eV": 0.68, "0 to 1.5 eV": 0.53}, "shares_at_the_fermi_level_percent": {"Nb 4d": 34, "Ta 5d": 28, "Mo 4d": 23, "the rest": 15}, "states_at_the_fermi_level_per_eV_per_atom_of_its_element": {"Ta 5d": 0.89, "Nb 4d": 0.81, "Mo 4d": 0.55}}, "structure": {"cell": {"a": 28.771, "b": 4.544, "c": 2.871, "beta": 93.34}, "sites": [["Ta", "2a", 0, 0, 0], ["Ta", "4i", 0.3622, 0, 0.925], ["Nb", "4i", 0.1836, 0, 0.4661], ["Nb", "4i", 0.4533, 0, 0.616], ["Mo", "4i", 0.0921, 0, 0.7215], ["Mo", "4i", 0.2723, 0, 0.182]], "relaxed_in": "r²SCAN", "starting_structure": "a calculated one from the Alexandria database"}, "ground_state": {"method": "r²SCAN", "program": "our DFT code", "energy_above_hull_meV_per_atom": 60, "magnetic_order": "none"}, "notes_on_the_results": {"notes": ["Within 1.5 eV of the Fermi level the density of states, per eV and atom and averaged over about 0.1 eV, is highest (1.50) at −0.55 eV. It stays above half of that from −2.38 to +0.08 eV, which reaches beyond those 1.5 eV. Within 1.5 eV of the Fermi level it is lowest (0.43) at +0.65 eV."]}, "run_times": {"this_property": ["Our DFT code, r²SCAN single point with density of states (11 atoms, 768 k-points, 5,175-point k-mesh for the density of states): 4.3 min on 16 vCPUs (Intel Xeon)."]}}